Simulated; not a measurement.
{"formula": "Bi2Au5F21", "space_group": "P-1", "property": "refractive index and optical absorption", "method": {"name": "r²SCAN by independent particles, moved to HSE06's gap, without excitons, local fields, phonons or spin–orbit coupling", "program": "dft", "known_error": "In our tests on 54 crystals with direct gaps over 1.2 eV, it missed the refractive index measured below the gap by 3% on average, while Abbe numbers were about a quarter too high, and absorption near the edge was often only half the measured."}, "notes": ["If p, d or f levels of Bi and Au form a band edge, spin–orbit coupling mixes them, which can brighten a weak or forbidden transition, though not one that parity forbids, and can shrink the spread between polarisations.", "If this gap lies between the filled and the empty d levels of Au, excitations within that shell can absorb light far below it.", "The onsets share the error of HSE06's gap. In our one test on a compound with trivalent Cu, Ag or Au, the mixed-valent AgO, HSE06's gap was a few tenths of an eV narrower than the measured one, though it often overstates other metals' gaps between d levels.", "Coordinates of k are in the reciprocal axes of the conventional cell.", "The remaining notes are on the crystal's structure and ground state.", "Without spin–orbit coupling, the gap in r²SCAN of a compound of Pb, Bi or Po can be far wider than the real one, as it is in PbTe and Bi₂Te₃.", "With spin–orbit coupling a gap in r²SCAN is usually too narrow, so it needn't be nearer the real one than the gap without."], "caution": "Some of these results are doubtful; see the notes after them.", "values": {"refractive_index_at_long_wavelengths": 1.77, "electronic_permittivity": 3.12, "refractive_index_at_589_nm": 1.81, "refractive_index_at_589_nm_by_polarisation": {"at 33° from b": 1.75, "at 48° from c": 1.82, "at 34° from a": 1.85}, "birefringence_at_long_wavelengths": 0.091, "birefringence_at_589_nm": 0.101, "abbe_number": 24, "onset_of_direct_absorption_at_1_per_μm_eV": 3.78, "onset_above_band_gap_eV": 0.19, "onset_of_direct_absorption_at_10_per_μm_eV": 4.22, "direct_absorption_at_589_nm_per_μm": 0, "efficiency_of_an_ideal_solar_cell_0.5_μm_thick_by_direct_absorption_percent": 0.3}, "structure": {"cell": {"a": 7.957, "b": 9.154, "c": 12.021, "alpha": 89.27, "beta": 87.03, "gamma": 86.69}, "sites": [["Bi", "2i", 0.169, 0.1816, -0.0022], ["Bi", "2i", 0.1851, 0.313, 0.4929], ["Au", "2i", 0.0565, 0.5083, 0.7857], ["Au", "2i", 0.0619, 0.9795, 0.7021], ["Au", "2i", 0.3088, 0.7217, 0.4035], ["Au", "2i", 0.3327, 0.7764, 0.0938], ["Au", "2i", 0.4582, 0.7499, 0.7622], ["F", "1a", 0, 0, 0], ["F", "1g", 0, 0.5, 0.5], ["F", "2i", 0.0076, 0.1387, 0.4179], ["F", "2i", 0.0787, 0.4064, 0.0915], ["F", "2i", 0.0715, 0.7208, 0.3716], ["F", "2i", 0.089, 0.116, 0.19], ["F", "2i", 0.098, 0.3855, 0.3096], ["F", "2i", 0.0996, 0.7318, 0.0721], ["F", "2i", 0.1481, 0.1051, 0.8123], ["F", "2i", 0.2049, 0.424, 0.6667], ["F", "2i", 0.2042, 0.4026, 0.885], ["F", "2i", 0.2108, 0.073, 0.5958], ["F", "2i", 0.2731, 0.7177, 0.8657], ["F", "2i", 0.3081, 0.7368, 0.6442], ["F", "2i", 0.294, 0.9206, 0.357], ["F", "2i", 0.3263, 0.9601, 0.0076], ["F", "2i", 0.3356, 0.5113, 0.4434], ["F", "2i", 0.3491, 0.6009, 0.1804], ["F", "2i", 0.3599, 0.2109, 0.3466], ["F", "2i", 0.3953, 0.238, 0.1127], ["F", "2i", 0.437, 0.1852, 0.8799], ["F", "2i", 0.4558, 0.2647, 0.5672]], "relaxed_in": "r²SCAN", "starting_structure": "a guess, made by putting other elements into another crystal's structure, and relaxing or resizing it with learned potentials"}, "ground_state": {"method": "r²SCAN", "program": "dft", "energy_above_hull_meV_per_atom": 0, "magnetic_order": "none"}, "notes_on_the_results": {"notes": ["Every transition is moved up by 1.51 eV, which makes the least direct gap 3.63 eV, as in HSE06. The band gap in HSE06 is 3.59 eV, and without phonons nothing is absorbed between the two.", "The transition across r²SCAN's least direct gap, at the zone-boundary point k = (0.5, 0, 0), is forbidden or nearly so: its Kane energy 2|p|²/m is under 0.01 eV. The first transition at that point whose mean Kane energy is 1 eV or more lies 3.03 eV higher.", "Some polarisation reaches 1 per μm at 3.76 eV, and at 3.93 eV all of them do, a spread of 0.17 eV. The first polarisation lies at 19° from c and the last at 31° from a, 84° apart.", "Up to 11 eV, the mean ε₂, smoothed by 0.1 eV, has a peak of 5.1 at 7.7 eV.", "Spin–orbit coupling, which is left out, narrows the least direct gap by 0.14 eV, and may move the onsets by as much.", "In hindsight, the test on AgO probably shows no error of HSE06's.", "The remaining notes are on the crystal's structure and ground state.", "The ground state's band edges weren't searched for again with spin–orbit coupling, so its gap with that may be too wide."]}, "run_times": {"this_property": ["HSE06 single point with band energies (56 atoms, 8 k-points, bands at 4 k-points): 91 s on 32 vCPUs (Intel Xeon).", "r²SCAN single point with independent-particle optics (56 atoms, 24 k-points, 12-point k-mesh for the optics, 451 bands, k·p interpolation between the k-points): 3.4 min on 16 vCPUs (Intel Xeon).", "r²SCAN single point with independent-particle optics (56 atoms, 24 k-points, 1 k-point for the optics, 82 empty bands): 63 s on 16 vCPUs (Intel Xeon).", "Together these used 2.0 vCPU-hours."]}}